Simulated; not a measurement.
{"property": "XPS core-level shifts at a defect", "host": "hexagonal La₂O₃", "formula": "La2O3", "space_group": "P-3m1", "defect": "Ge on a site of La", "symbol": "Ge_La(-3)", "charge": -3, "series": ["Core-level shifts of Ge in hexagonal La₂O₃", "Core-level shifts of the host's atoms around a guest on a site of La in hexagonal La₂O₃"], "method": "Every value is calculated by DFT, and not measured, in the plane-wave PAW program VASP 6.6.1. The cell has 120 sites, on a lattice from r²SCAN in our DFT code, with one mean-value k-point, a cutoff of 410 eV, a finer grid for the density than usual and the PAW files Ge_d_GW, La and O. The start is the lowest state of this charge in an earlier search of many sites, shapes and spins, in r²SCAN and HSE06. Its relaxation is in the meta-GGA r²SCAN, as a closed shell. That state's bonds, charges and core levels are used to choose at most three atoms, within 5.5 Å of the defect. On that structure, r²SCAN, the screened hybrid HSE06 and the GGA PBEsol give each one's binding energy as the difference of two total energies (ΔSCF), without and with a whole core hole. Its electron leaves the cell, the valence electrons relax, and the atoms and the other core electrons are held. The hole has no spin, and there is no spin–orbit coupling. Such an energy holds a constant of the PAW file, so only its shift is given, from a reference in the same supercell. Our own code aligns each cell with the perfect one by its far atoms' core levels, and takes out the potential of a charged defect's images, as Kumagai and Oba's point charges (Phys. Rev. B 89, 195205) in the crystal's calculated static permittivity. Bader charges are from critic2, with the smooth valence density summed in the whole density's basins, so they can differ from all-electron ones. The warm-ups start from neutral atoms' density, which in a charged cell draws a harmless warning from VASP's mixer (BRMIX).", "definitions": "A positive shift is to a higher binding energy. It's that between two peaks of one sample, with one Fermi level, in the limit of few defects. A defect that moves the Fermi level also moves all the peaks together, which isn't counted. A charged defect's own potential is counted, with no screening by free carriers or by a nearby defect of the other sign. The initial-state part is from the Kohn–Sham core level in the ground state, and the screening part is the rest, which is negative where the electrons screen the hole better than at the reference. The final state is the one that an SCF with a closed shell reached, and there are no satellites, widths or intensities. Few atoms lie beside a dilute defect, so a shift doesn't show that its peak could be seen. A small v is a vacancy.", "lab_check": "This method missed its lab check, whose mark was a mean miss of 25%. On 36 shifts of a host's atom with one or two known bonds changed, r²SCAN's mean miss was 0.63 eV, or 56% of the measured shifts' mean size (59% in HSE06 and 52% in PBEsol). Of the 34 that were measured at 0.3 eV or more, it gave 33 the right sign and 1 almost no shift, but it gave the smaller shift of Si–H in silicon the wrong sign. All are lines of O, C, Si, Ge or As, so no metal's line was checked, and none was measured at a lone defect in a bulk crystal. They are of the same bond at a surface, at an interface or in a film, where its strain, screening and charge differ. Our shift was too large in 13 of the 14 where our defect was charged (mostly O–H), and too small in 15 of the 22 where it was neutral. On 6 shifts between two forms of a guest, mostly in heavily doped or implanted samples, r²SCAN's mean miss was 2.55 eV (89%), with every sign right. Most of that miss is from two shifts in SiO₂ between forms of opposite charge, which it made about 2.5 times too large.", "known_error": "In our tests in r²SCAN, a cell about twice as large moved 35 shifts at 16 charged defects by a mean 0.02 eV (1.5% of their mean size) and at most 0.08, and 12 shifts at 6 neutral ones by a mean 0.04 eV (6%) and at most 0.15, at a deep defect in silicon. A cutoff of 600 eV with harder PAW files for the light elements moved 20 shifts by a mean 0.01 eV (0.7%). Like atoms' core levels in the perfect cells differ by up to 0.04 eV, and mostly by under 0.01, so a shift of under 0.1 eV means little. Searching 61 defects again, with three times the random moves, found a lower state at 7 of their 183 stable charges (4%).", "lines": [{"line": "Ge 2p", "atom": "Ge1", "which": "the defect's own Ge", "neighbours_in_r²SCAN": "2 O at 2.00 to 2.09 Å and 2 La at 3.15 to 3.24 Å", "Bader_charge_in_r²SCAN_e": 0.23, "against": "the line of Ge_La(+1) in the same crystal", "shift_eV": {"r²SCAN": -2.91, "HSE06": -3.01, "PBEsol": -2.59}, "agreement_between_methods": "The three methods agree on the sign. They span 0.42 eV, or 15% of their mean size.", "parts_in_r²SCAN_eV": {"initial_state": -2.02, "screening": -0.89}, "alignment_and_images_included_in_r²SCAN_eV": -0.38, "reference_sites_in_r²SCAN": [{"neighbours": "4 O at 1.77 to 1.82 Å", "Bader_charge_e": 2.36}], "shift_in_r²SCAN_in_a_cell_of_240_sites_eV": -3.01}, {"line": "O 1s", "atom": "O3", "which": "the O whose bonds the defect changes most, or one of several such, which is on or near a site of its own, 2.1 Å from the nearest part of the defect", "neighbours_in_r²SCAN": "1 Ge at 2.09 Å and 5 La at 2.60 to 2.90 Å", "Bader_charge_in_r²SCAN_e": -1.4, "against": "the line of O on the same kind of site in the perfect crystal", "shift_eV": {"r²SCAN": 0.31, "HSE06": 0.27, "PBEsol": 0.31}, "shift_from_the_mean_line_of_all_its_sites_eV": {"r²SCAN": 0.04, "HSE06": 0.0, "PBEsol": 0.05}, "agreement_between_methods": "The three methods agree on the sign. They span 0.04 eV, or 13% of their mean size.", "parts_in_r²SCAN_eV": {"initial_state": 0.41, "screening": -0.1}, "alignment_and_images_included_in_r²SCAN_eV": -0.41, "reference_sites_in_r²SCAN": [{"is_this_atom's": true, "share": 0.33, "neighbours": "6 La at 2.73 Å", "Bader_charge_e": -1.44, "shift_from_the_mean_eV": -0.27}, {"share": 0.67, "neighbours": "4 La at 2.37 to 2.45 Å", "Bader_charge_e": -1.37, "shift_from_the_mean_eV": 0.13}], "shift_in_r²SCAN_in_a_cell_of_240_sites_eV": 0.26}, {"line": "O 1s", "atom": "O4", "which": "of the O at and around the defect, the one with the largest initial-state shift, which is on or near a site of its own, 2.5 Å from the nearest part of the defect", "neighbours_in_r²SCAN": "3 La at 2.28 to 2.33 Å", "Bader_charge_in_r²SCAN_e": -1.34, "against": "the line of O on the same kind of site in the perfect crystal", "shift_eV": {"r²SCAN": -0.77, "HSE06": -0.82, "PBEsol": -0.74}, "shift_from_the_mean_line_of_all_its_sites_eV": {"r²SCAN": -0.64, "HSE06": -0.68, "PBEsol": -0.61}, "agreement_between_methods": "The three methods agree on the sign. They span 0.08 eV, or 10% of their mean size.", "parts_in_r²SCAN_eV": {"initial_state": -0.68, "screening": -0.09}, "alignment_and_images_included_in_r²SCAN_eV": -0.41, "reference_sites_in_r²SCAN": [{"share": 0.33, "neighbours": "6 La at 2.73 Å", "Bader_charge_e": -1.44, "shift_from_the_mean_eV": -0.27}, {"is_this_atom's": true, "share": 0.67, "neighbours": "4 La at 2.37 to 2.45 Å", "Bader_charge_e": -1.37, "shift_from_the_mean_eV": 0.13}], "shift_in_r²SCAN_in_a_cell_of_240_sites_eV": -0.77}], "structure_in_r²SCAN": {"shape": "One Ge lies between the sites, with 2 O at 2.00 to 2.09 Å and 2 La at 3.15 to 3.24 Å. A 7-fold site of La is empty, 1.03 Å from the Ge. Of the host's other atoms, these have drawn together: O–La from 3.68 to 2.58 Å.", "largest_force_eV_per_Å": 0.03, "triplet_above_the_closed_shell_at_this_structure_and_k_point_eV": 1.44, "nearest_and_most_shifted_atoms": {"columns": "atom, x, y and z (Å from the defect's middle), Bader charge (e), and initial-state shift (eV; Ge 2p, La 3d and O 1s) from its own site in the perfect crystal, or for one of the defect's own atoms from its reference", "rows": ["Ge1 0.064 -0.511 0.043 +0.23 -2.02", "O2 2.039 -0.708 0.285 -1.37 +0.08", "O3 -0.033 -1.988 -1.427 -1.40 +0.41", "O4 -0.062 2.909 0.749 -1.34 -0.68", "O5 -2.507 -0.889 0.585 -1.34 -0.61", "O6 2.196 1.860 -1.689 -1.42 -0.55", "O7 -2.345 1.837 -1.684 -1.43 -0.53", "La8 1.872 -3.085 -0.034 +2.02 -0.46", "La9 -1.975 -3.033 0.009 +2.02 -0.56", "La10 1.837 -0.737 2.906 +2.02 -0.05", "O11 -0.073 0.519 3.338 -1.38 -0.55", "La12 1.918 -0.582 -2.923 +2.08 +0.00", "La13 -2.021 -0.739 2.875 +2.02 -0.23", "O14 -0.069 0.462 -3.637 -1.38 -0.26", "La15 -2.066 -0.581 -2.949 +2.08 +0.00", "La16 -0.065 2.738 -2.982 +2.10 -0.04", "La17 3.850 2.810 -3.113 +2.07 -0.62", "La18 -3.981 2.801 -3.122 +2.07 -0.59"]}, "references": {"Ge_La(+1)": "One Ge lies 0.79 Å from a 7-fold site of La, with 4 O at 1.77 to 1.82 Å."}, "primitive_cell_Å": ["3.9352 0.0000 0.0000", "-1.9676 3.4080 0.0000", "0.0000 0.0000 6.1270"], "supercell_matrix": [[2, 4, 0], [2, -2, 0], [-1, -2, -2]], "nearest_image_Å": 13.6}, "run_times": ["r²SCAN relaxation in VASP, with core levels and a triplet's single point, 2 runs (120 atoms): 2,466 to 3,397 s each on 16 vCPUs (AMD EPYC).", "r²SCAN relaxation of the perfect cell in VASP, with core levels (120 atoms): 924 s on 16 vCPUs (AMD EPYC).", "r²SCAN single point in VASP, for Bader charges, with no result: 3,294 s on 16 vCPUs (AMD EPYC).", "r²SCAN single point in VASP, and its Bader charges in critic2 (120 atoms): 334 s on 32 vCPUs (AMD EPYC).", "r²SCAN single point in VASP, and its Bader charges in critic2, 2 runs (120 atoms): 813 to 1,646 s each on 16 vCPUs (AMD EPYC).", "r²SCAN single points without a core hole and with each, in VASP, from a semilocal warm-up, 4 runs (120 to 240 atoms): 1,363 to 8,378 s each on 32 vCPUs (AMD EPYC, Intel Xeon).", "r²SCAN single points without a core hole and with each, in VASP, from a semilocal warm-up, 2 runs (120 atoms): 2,161 to 2,287 s each on 16 vCPUs (AMD EPYC).", "HSE06 single point without a core hole, in VASP, from a semilocal warm-up, 3 runs (120 atoms): 1,501 to 1,922 s each on 16 vCPUs (AMD EPYC).", "HSE06 single point with a core hole, in VASP, from a semilocal warm-up, 6 runs (120 atoms): 1,311 to 1,854 s each on 16 vCPUs (AMD EPYC).", "PBEsol single points without a core hole and with each, in VASP, from a semilocal warm-up (120 atoms): 487 s on 32 vCPUs (Intel Xeon).", "PBEsol single point without a core hole, in VASP, from a semilocal warm-up (120 atoms): 240 s on 16 vCPUs (AMD EPYC).", "PBEsol single points without a core hole and with each, in VASP, from a semilocal warm-up, 2 runs (120 atoms): 292 to 1,022 s each on 16 vCPUs (AMD EPYC).", "r²SCAN relaxation in VASP, with core levels and a triplet's single point, 2 runs (240 atoms): 16,859 to 21,787 s each on 32 vCPUs (AMD EPYC).", "r²SCAN relaxation of the perfect cell in VASP, with core levels (240 atoms): 3,588 s on 32 vCPUs (AMD EPYC)."]}